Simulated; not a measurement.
{"formula": "MoRuP", "space_group": "Pnma", "property": "core-level shift in X-ray photoemission", "of": {"line": "P 2p", "reference": "CoP, in space group 62"}, "method": {"name": "r²SCAN without spin–orbit coupling, with a core electron lifted to the Fermi level on one atom in a supercell of 48 atoms, and the valence electrons relaxed (ΔSCF). Our own script subtracts the reference crystal's result", "program": "VASP 6.6.1", "known_error": "Our only tests on magnets were ten lines of Fe, Co, Ni, NiO, Co₃Sn₂S₂, CuBi₂O₄ and VN (to which r²SCAN gives moments), of which divalent Cu's lay 1.5 eV below the measured one, and the others from 0.7 below to 0.4 above, while in ionic oxides without moments most lines were about 1 eV too high."}, "notes": ["The spins were started in the crystal's antiferromagnetic order. The reference, CoP, is calculated with no moments allowed, so any shift includes what the moments themselves do.", "A positive shift is a higher binding energy than the reference's. The initial-state part is from the level's depth in the ground state, and the screening part is positive where the hole is screened less well than in the reference. Satellites, vibrations and surfaces are left out.", "The level's depth is from the crystal's own cell, and the screening part from two runs of the supercell with the same settings, with the hole and without. There the hole's atom is a species of its own, and the others may have softer PAW files.", "The reference was calculated at its measured structure.", "The remaining notes are on the crystal's structure and ground state.", "The measured crystal that matches it was made under high pressure, and may be only metastable at normal pressure.", "r²SCAN can give a metal moments that are too large, or that the real one lacks, and can choose the wrong order."], "caution": "The crystal's structure or ground state is in some doubt; see the notes after the results.", "structure": {"cell": {"a": 6.105, "b": 3.818, "c": 6.945}, "sites": [["Mo", "4c", 0.0264, 0.25, 0.1676], ["Ru", "4c", 0.1419, 0.25, 0.5673], ["P", "4c", 0.2605, 0.25, 0.8818]], "relaxed_in": "r²SCAN", "starting_structure": "a measured one from the Crystallography Open Database"}, "values": {"binding_energy_from_the_fermi_level_eV": 129.56, "binding_energy_shift_eV": 0.06, "initial_state_part_eV": -0.29, "screening_part_eV": 0.35, "counted_from": "the Fermi level", "reference_counted_from": "the Fermi level"}, "ground_state": {"method": "r²SCAN", "program": "our DFT code", "energy_above_hull_meV_per_atom": 0, "magnetic_order": "antiferromagnetic"}, "notes_on_the_results": {"notes": ["The remaining notes are on the crystal's structure and ground state.", "Learned potentials relaxed some other structures of this formula and put them higher, and DFT didn't calculate them, so one may still be lower."]}, "run_times": {"this_property": ["VASP, r²SCAN ground state with its core levels, 2 runs: 2.0 min (8 atoms, 924 k-points) and 7.2 min (12 atoms, 540 k-points, spin-polarised) on 16 vCPUs (AMD EPYC).", "VASP, r²SCAN ΔSCF core-level binding energy from a ground state and a core-hole run, 2 runs: 13 min (48 atoms, 45 k-points, spin-polarised) and 20 min (64 atoms, 3×3×3 k-mesh) on 16 vCPUs.", "Together these used 11 vCPU-hours.", "Its runs, timed or not, include those on its reference."]}}